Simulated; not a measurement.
{"formula": "Li4NpO5", "space_group": "I4/m", "property": "magnetic ground state among collinear orders", "method": {"name": "r²SCAN", "program": "dft", "known_error": "On compounds of Ce, Yb and the actinides in our tests, it told rightly whether a magnet has a net moment or is an antiferromagnet in 29 of 41, and gave moments to 30 of 43 that have no magnetic order."}, "notes": ["The moments are spins alone, and a site's is that within a sphere whose radius is about 0.4 of its atom's shortest bond.", "A label such as O2 counts that element's sites, in the structure's order.", "The values with spin–orbit coupling rest on a further run, with no atom moved and the spins started along c. All the others leave it out.", "A partly filled 5f shell has several states in r²SCAN, and a calculation can end in one that is up to 0.1 eV per atom above the lowest, with another gap and another ranking of the magnetic orders.", "The moments on neptunium are the spins alone, without the orbital moment, which opposes the spin and is usually as large or larger. The real moments on neptunium, and their order, may be quite different, or they may vanish.", "r²SCAN puts the filled 5f levels of neptunium too high and the empty ones too low, so the real gap may be much wider than r²SCAN's, as it was by 1.5 to 2 eV in our tests of three dioxides.", "With spin–orbit coupling a gap in r²SCAN is usually too narrow, so it needn't be nearer the real one than the gap without."], "caution": "Some of these results are doubtful; see the notes after them.", "structure": {"cell": {"a": 6.654, "c": 4.416}, "sites": [["Li", "8h", 0.1886, 0.4153, 0], ["Np", "2a", 0, 0, 0], ["O", "2b", 0, 0, 0.5], ["O", "8h", 0.0871, 0.7132, 0]], "relaxed_in": "r²SCAN", "starting_structure": "a calculated one from the Materials Project"}, "values": {"magnetic_order": "antiferromagnetic", "kind_of_order_is_decided_in_this_method": true, "net_moment_μB_per_formula_unit": 0.0, "site_moments_μB": {"Np": [0.97, -0.97], "O2": [0.05, -0.05]}, "with_spin_orbit": {"sizes_of_spin_moments_μB": {"Np": 0.89}}, "without_it_on_the_same_k_points": {"sizes_of_spin_moments_μB": {"Np": 0.97}}, "list_of_orders": [{"order": "the ground state's order (spins opposed in all of the Np–Np pairs at 4.42 Å, half at 5.20 Å and all at 6.65 Å)", "energy_meV_per_magnetic_atom": -3.8}, {"order": "spins opposed in all of the Np–Np pairs at 4.42 Å, half at 5.20 Å and half at 6.65 Å", "energy_meV_per_magnetic_atom": -3.6}, {"order": "spins opposed in all of the Np–Np pairs at 4.42 Å, half at 5.20 Å and none at 6.65 Å", "energy_meV_per_magnetic_atom": -3.5}, {"order": "parallel spins", "energy_meV_per_magnetic_atom": 0}]}, "ground_state": {"method": "r²SCAN", "program": "dft", "energy_above_hull_meV_per_atom": 0}, "notes_on_the_results": {"notes": ["By their coarse meshes of k-points, the list's energies can be several meV off.", "Spins are opposed in all of the Np–Np pairs at 4.42 Å and in half at 5.20 Å. The spins form (111) layers 1.6 Å apart, two up and two down. The pairs that O bridges at over 140° are Np–O–Np at 4.42 Å (180°), all opposed.", "This is the lowest state found from seven collinear starts. The list's distances and energies, per Np, are from rougher runs with fewer k-points, on the structure relaxed from parallel spins. With the full k-points, and relaxed only where that promised a gain, this state lies 3.7 meV per Np below parallel spins. Relaxing this order promised next to no gain, so its structure is the one to which the parallel start relaxed. The list leaves out further states, from +0.2 up."]}}